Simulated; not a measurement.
{"formula": "BiMnIrO6", "space_group": "P4_2nm", "property": "band gap", "method": {"name": "HSE06, without phonons or spin–orbit coupling", "program": "dft", "known_error": "In our tests HSE06 left no gap in two magnets that are measured to have one of about 1 eV or more."}, "notes": ["The calculation keeps the crystal's symmetry, so it could miss a gap that needs orbitals or charges to order, or atoms to pair.", "Spin–orbit coupling, which is left out, can open a gap in a partly filled 4d or 5d shell.", "An atomic sphere holds only a third to three quarters of a 4d or 5d ion's spin.", "The remaining notes are on the crystal's structure and ground state.", "The magnetic orders were compared without spin–orbit coupling, which is strong on Ir, and can change which is lowest.", "r²SCAN+U can choose the wrong magnetic order, or give one to a crystal that really has none."], "caution": "The crystal's structure or ground state is in some doubt; see the notes after the results.", "structure": {"cell": {"a": 4.683, "c": 9.727}, "sites": [["Bi", "2a", 0, 0, 0], ["Mn", "2a", 0, 0, 0.3312], ["Ir", "2a", 0, 0, 0.6689], ["O", "4c", 0.1789, 0.1789, 0.5032], ["O", "4c", 0.1971, 0.1971, 0.822], ["O", "4c", 0.2092, 0.2092, 0.1742]], "relaxed_in": "r²SCAN+U (U = 1.7 eV on Mn)", "starting_structure": "a calculated one from the Alexandria database"}, "values": {"band_gap_eV": 0.0, "sizes_of_the_largest_moments_within_atomic_spheres_μB": {"Mn": 3.47, "Ir": 0.51}}, "ground_state": {"method": "r²SCAN+U", "program": "dft", "energy_above_hull_meV_per_atom": 97, "band_gap_eV": 0.0, "band_gap_with_spin_orbit_eV": 0.0, "magnetic_order": "antiferromagnetic", "kind_of_order_is_decided_in_this_method": false}, "notes_on_the_results": {"notes": ["The valence and conduction bands overlap, by at least 0.10 eV.", "The remaining notes are on the crystal's structure and ground state.", "The magnetic order is undecided, since the lowest states are too close to rank with confidence.", "The crystal comes out as a metal with its U, which suits insulators: a U favours moments, and an order of charges or orbitals that would open a gap can be missed."]}, "run_times": {"this_property": ["HSE06 single point with band energies, 2 runs (36 atoms, 32 k-points, bands at 5 k-points, spin-polarised): 31 to 43 min each on 32 vCPUs.", "PBEsol+U single point, 4 runs (36 atoms, 9 k-points, spin-polarised): 13 to 19 s each on 4 vCPUs (AMD EPYC), summing to 62 s.", "PBEsol+U search for the lowest filling of the orbitals (36 atoms, 9 k-points, spin-polarised, light settings): 2.3 min on 4 vCPUs (AMD EPYC).", "Together these used 39 vCPU-hours."]}}